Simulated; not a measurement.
{"formula": "Sc3Mg3Pd2Pt", "space_group": "P-62m", "property": "plasma frequency and Fermi velocity", "method": {"name": "r²SCAN", "program": "The DFT code and BoltzTraP2 26.3.1", "known_error": "In our tests on 28 metals, its plasma frequencies missed the measured ones by 13% in the median and were mostly too high, most of all in the magnets Fe and FeSn, at 1.7 and 2.6 times the measured."}, "notes": ["BoltzTraP2 interpolated the bands from 126 irreducible k-points. The sums over the Fermi surface are at 300 K, without spin–orbit coupling. The plasma frequency is Drude's, unscreened. All electrons are taken to have one mean free path λ, which isn't calculated. Correlations that make electrons heavier are left out."], "structure": {"cell": {"a": 7.065, "c": 3.984}, "sites": [["Sc", "3f", 0.4047, 0, 0], ["Mg", "3g", 0.7485, 0, 0.5], ["Pd", "2d", "1/3", "2/3", 0.5], ["Pt", "1a", 0, 0, 0]], "relaxed_in": "r²SCAN", "starting_structure": "a calculated one from the Open Quantum Materials Database"}, "values": {"plasma_frequency_eV": 3.33, "rms_fermi_velocity_1e5_m_per_s": 3.43, "resistivity_times_mean_free_path_1e-16_ohm_m2": 16.7, "lowest_plasma_frequency_eV": 2.57, "highest_plasma_frequency_eV": 4.48, "resistivity_times_mean_free_path_along_best_axis_1e-16_ohm_m2": 8.96, "resistivity_times_mean_free_path_along_worst_axis_1e-16_ohm_m2": 29.3}, "ground_state": {"method": "r²SCAN", "program": "dft", "energy_above_hull_meV_per_atom": 23, "magnetic_order": "none"}, "notes_on_the_results": {"notes": ["The plasma frequency is 2.57 eV in the ab plane and 4.48 along c, with a root mean square of 3.33. On their own k-mesh, these sums have 0.69 states per eV and atom at the Fermi level.", "The resistivity times λ is 29.3 × 10⁻¹⁶ Ω m² in the ab plane and 8.96 along c, with a harmonic mean of 16.7."]}, "run_times": {"this_property": ["r²SCAN single point with band energies (9 atoms, 360 k-points, bands at 56 k-points): 26 s on 4 vCPUs (AMD EPYC).", "r²SCAN single point with band energies, 2 runs (9 atoms, 360 k-points): 10 s (bands at 126 k-points) and 16 s (bands at 320 k-points) on 16 vCPUs (AMD EPYC).", "BoltzTraP2, band interpolation and Boltzmann transport, 2 runs (9 atoms, 7 bands): 5 s (56 irreducible k-points) and 5 s (126 irreducible k-points) on 4 vCPUs (AMD EPYC).", "Together these used 9.3 vCPU-minutes."]}}